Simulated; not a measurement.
{"formula": "BeFe2Br8", "space_group": "P1", "property": "refractive index and optical absorption", "method": {"name": "r²SCAN+U+rVV10 by independent particles, moved to HSE06's gap, without excitons, local fields, phonons or spin–orbit coupling", "program": "dft", "known_error": "We have no test on magnets, and in our tests on 54 other crystals with direct gaps over 1.2 eV, it missed the refractive index measured below the gap by 3% on average."}, "notes": ["In a magnet one shift for all transitions is crude, and those within an ion's own shell, which colour many such crystals, are missing. Local fields would lower the index and the absorption most for light polarised perpendicular to its chains.", "The onsets share the error of HSE06's gap. In our tests on 44 magnetic insulators of 3d metals, HSE06 missed the measured gap, mostly an edge of absorption, by 0.7 eV on average, and was usually too wide.", "The remaining notes are on the crystal's structure and ground state.", "In our tests on five chlorides and bromides, the gap in r²SCAN with a U was up to 1.5 eV too narrow.", "r²SCAN+U+rVV10 can choose the wrong magnetic order, or give one to a crystal that really has none."], "caution": "The crystal's structure or ground state is in some doubt; see the notes after the results.", "values": {"refractive_index_at_long_wavelengths": 1.97, "electronic_permittivity": 3.89, "refractive_index_at_589_nm": 2.11, "refractive_index_at_589_nm_by_polarisation": {"at 19° from c": 2.0, "at 39° from a": 2.12, "at 29° from b": 2.2}, "birefringence_at_long_wavelengths": 0.14, "birefringence_at_589_nm": 0.204, "abbe_number": 6.8, "onset_of_direct_absorption_at_1_per_μm_eV": 2.85, "onset_above_band_gap_eV": 0.09, "onset_of_direct_absorption_at_10_per_μm_eV": 3.01, "direct_absorption_at_589_nm_per_μm": 0, "efficiency_of_an_ideal_solar_cell_0.5_μm_thick_by_direct_absorption_percent": 6.3}, "structure": {"cell": {"a": 6.533, "b": 7.77, "c": 6.747, "alpha": 88.96, "beta": 98.69, "gamma": 75.8}, "sites": [["Be", "1a", 0, 0, 0], ["Fe", "1a", 0.2618, 0.6624, 0.8484], ["Fe", "1a", 0.5145, 0.1092, 0.2526], ["Br", "1a", 0.1083, 0.7351, 0.1562], ["Br", "1a", 0.1132, 0.4657, 0.6646], ["Br", "1a", 0.122, 0.2019, 0.1726], ["Br", "1a", 0.121, -0.0295, 0.7113], ["Br", "1a", 0.6219, 0.8385, 0.4265], ["Br", "1a", 0.626, 0.5875, 0.9166], ["Br", "1a", 0.6171, 0.3362, 0.4188], ["Br", "1a", 0.6493, 0.0885, 0.9319]], "relaxed_in": "r²SCAN+U+rVV10 (U = 2.5 eV on Fe)", "starting_structure": "a guess, made by putting other elements into another crystal's structure, and relaxing or resizing it with learned potentials"}, "ground_state": {"method": "r²SCAN+U+rVV10", "program": "dft", "energy_above_hull_meV_per_atom": 60, "magnetic_order": "antiferromagnetic"}, "notes_on_the_results": {"notes": ["Every transition is moved up by 0.84 eV, which makes the least direct gap 2.80 eV, as in HSE06. The band gap in HSE06 is 2.77 eV, and without phonons nothing is absorbed between the two.", "The transition across r²SCAN+U+rVV10's least direct gap is weak: its Kane energy 2|p|²/m is 0.02 eV, as a mean over polarisations. No transition at that point up to 3.0 eV higher has a mean Kane energy of 1 eV.", "The polarisations' onsets lie close together: their spread, from where one reaches 1 per μm to where all do, is 0.07 eV.", "Up to 10 eV, the mean ε₂, smoothed by 0.1 eV, has peaks of 4.5 at 3.4 eV and 1.5 at 5.1 eV.", "Sunlight (AM1.5G) offers 3.4 mA/cm² above the band gap of 2.77 eV, of which a film 500 nm thick on a mirror, with no reflection at its front, absorbs 2.8. With only the radiative loss of a perfect absorber with that gap, a film's efficiency would be 6.3%.", "The remaining notes are on the crystal's structure and ground state.", "The crystal's relaxation moved far from the starting structure."]}, "run_times": {"this_property": ["HSE06 single point with band energies (22 atoms, 12 k-points, bands at 6 k-points, spin-polarised): 58 s on 32 vCPUs (AMD EPYC).", "r²SCAN+U+rVV10 single point with independent-particle optics (22 atoms, 72 k-points, 36-point k-mesh for the optics, 225 bands, k·p interpolation between the k-points, spin-polarised): 1.7 min on 16 vCPUs (AMD EPYC).", "r²SCAN+U+rVV10 single point with independent-particle optics (22 atoms, 72 k-points, 1 k-point for the optics, 62 empty bands, spin-polarised): 68 s on 16 vCPUs (AMD EPYC).", "Together these used 76 vCPU-minutes."]}}